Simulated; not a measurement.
{"formula": "LaCl3", "space_group": "P6_3/m", "property": "large polarons", "method": {"name": "r²SCAN+rVV10, by Fröhlich's model and Feynman's solution of it, from the band masses, the Born charges and the vibrations at Γ, with the response to a field in r²SCAN", "program": "dft", "known_error": "In our tests on six simple semiconductors and halides, the electrons' coupling lay within 20% of the value that follows from measurements in five (listed by Devreese, arXiv:cond-mat/0004497) and was half of it in CuCl (whose measured phonon we took from memory), and holes, edges of d or f bands and compounds of Pb, Bi or Po weren't tested."}, "notes": ["Masses are in electron masses, at the polar phonons' energy from each band edge, and α is the Fröhlich coupling. The model leaves out short-range forces, which can trap a carrier whatever its α.", "The remaining notes are on the crystal's structure and ground state.", "The gap of a halide in r²SCAN+rVV10 is typically 25 to 35% too narrow, by our tests."], "caution": "The crystal's structure or ground state is in some doubt; see the notes after the results.", "structure": {"cell": {"a": 7.461, "c": 4.37}, "sites": [["La", "2c", "1/3", "2/3", 0.25], ["Cl", "6h", 0.3861, 0.0859, 0.25]], "relaxed_in": "r²SCAN+rVV10", "starting_structure": "a calculated one from the Materials Project"}, "values": {"electron_frohlich_coupling": 13.4, "electron_polaron_binding_meV": null, "electron_polaron_mass_m_e": null, "hole_frohlich_coupling": null, "hole_polaron_binding_meV": null, "hole_polaron_mass_m_e": null, "mean_longitudinal_polar_phonon_meV": 31}, "ground_state": {"method": "r²SCAN+rVV10", "program": "dft", "energy_above_hull_meV_per_atom": 0, "magnetic_order": "none"}, "notes_on_the_results": {"notes": ["ε∞ is 3.60 and ε₀ is 8.75, and 1/ε∞ − 1/ε₀, as a mean over directions, is 0.163. The longitudinal polar modes that screen most lie at about 31 meV.", "Electrons, at A: the conductivity mass is 15, and α uses ⟨√m⟩² = 16, over 2 bands. Summed over the polar modes, α is 13.43, and with a mean phonon of 31 meV the length √(ħ/2mω) is 2.8 Å. The polaron is bound by 685 meV, and its mass is 8400. The bands' mixing, which is left out, would make the polaron heavier. By direction and band, the masses run from about 12 to 37 or more, so one mass stands for them only roughly. The polaron's binding and mass count as no value, since so strongly coupled a carrier may well trap itself and hop, which a large polaron's model doesn't describe.", "Holes, at M: the conductivity mass is 1.8, and α uses ⟨√m⟩² = 1.9. Summed over the polar modes, α is 4.72, and with a mean phonon of 31 meV the length √(ħ/2mω) is 8.0 Å. The polaron is bound by 157 meV, and its mass is 7.2. By direction and band, the masses run from about 1.3 to 5.4 or more, so one mass stands for them only roughly. None of these numbers for the holes counts as a value, since in r²SCAN+rVV10 another valley at Γ, or a flat stretch of the band, lies within 0.05 eV of their edge, and the model leaves that out.", "The remaining notes are on the crystal's structure and ground state.", "Learned potentials relaxed some other structures of this formula and put them higher, and DFT didn't calculate them, so one may still be lower."]}, "run_times": {"this_property": ["r²SCAN+rVV10 finite-difference Γ-point phonons with their ground state (8 atoms, 54 k-points): 21 s on 16 vCPUs (AMD EPYC).", "r²SCAN DFPT permittivity and Born charges with their ground state (8 atoms, 54 k-points, further k-points of its own for the field's response): 23 s on 4 vCPUs (AMD EPYC).", "r²SCAN+rVV10 single point with band energies, 3 runs (8 atoms, 54 k-points): from 5 s (bands at 3 k-points) to 9 s (bands at 49 k-points) on 4 vCPUs (AMD EPYC), summing to 20 s.", "r²SCAN+rVV10 single point with band energies (8 atoms, 54 k-points, bands at 91 k-points): 5 s on 16 vCPUs (AMD EPYC).", "Together these used 9.8 vCPU-minutes."]}}